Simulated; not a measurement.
{"formula": "Ba2Ge", "space_group": "Pnma", "property": "refractive index and optical absorption", "method": {"name": "r²SCAN by independent particles, moved to HSE06's gap, without excitons, local fields, phonons or spin–orbit coupling", "program": "dft", "known_error": "In our tests on 54 crystals with direct gaps over 1.2 eV, it missed the refractive index measured below the gap by 3% on average, while Abbe numbers were about a quarter too high, and absorption near the edge was often only half the measured."}, "caution": "The crystal's structure or ground state is in some doubt; see the notes after the results.", "structure": {"cell": {"a": 8.485, "b": 5.443, "c": 10.143}, "sites": [["Ba", "4c", 0.0174, 0.25, 0.1717], ["Ba", "4c", 0.1466, 0.25, 0.5846], ["Ge", "4c", 0.2491, 0.25, 0.9017]], "relaxed_in": "r²SCAN", "starting_structure": "a measured one from the Crystallography Open Database"}, "values": {"refractive_index_at_long_wavelengths": 4.11, "electronic_permittivity": 16.9, "refractive_index_at_589_nm": 3.46, "refractive_index_at_589_nm_by_polarisation": {"along a": 3.37, "along b": 3.56, "along c": 3.6}, "birefringence_at_long_wavelengths": 0.105, "birefringence_at_589_nm": 0.229, "abbe_number": null, "onset_of_direct_absorption_at_1_per_μm_eV": 0.39, "onset_above_band_gap_eV": 0.08, "onset_of_direct_absorption_at_10_per_μm_eV": 1.21, "direct_absorption_at_589_nm_per_μm": 59, "efficiency_of_an_ideal_solar_cell_0.5_μm_thick_by_direct_absorption_percent": 5.3}, "ground_state": {"method": "r²SCAN", "program": "dft", "energy_above_hull_meV_per_atom": 0, "magnetic_order": "none"}, "notes_on_the_results": {"notes": ["Every transition is moved up by 0.13 eV, which makes the least direct gap 0.31 eV, as in HSE06. That is also its band gap.", "The transition across r²SCAN's least direct gap, at Γ, is weak: its Kane energy 2|p|²/m is 0.42 eV, as a mean over polarisations (0.00 along a, 1.3 along b and 0.00 along c). The first transition at that point whose mean Kane energy is 1 eV or more lies 1.20 eV higher.", "Some polarisation reaches 1 per μm at 0.32 eV, and at 0.74 eV all of them do, a spread of 0.42 eV. By axis, it is first reached at 0.63 eV along a, 0.32 eV along b and 0.74 eV along c.", "Up to 7 eV, the mean ε₂, smoothed, has a peak of 21 at 1.9 eV.", "Light of 589 nm lies above the direct gap, so the index there is the real part of a complex one, which we haven't tested and which can change fast with the wavelength. The mean index doesn't rise from 656 nm to 486, where it is 4.30 and 3.12, so it has no Abbe number.", "Sunlight (AM1.5G) offers 68.8 mA/cm² above the band gap of 0.31 eV, of which a film 500 nm thick on a mirror, with no reflection at its front, absorbs 65.5. With only the radiative loss of a perfect absorber with that gap, a film's efficiency would be 5.3%.", "The onsets share the error of HSE06's gap. In our tests on 27 semiconductors to which it gave under 1 eV, HSE06 missed the measured gap by 0.2 eV on average.", "The remaining notes are on the crystal's structure and ground state.", "In r²SCAN, a gap as narrow as this crystal's is often half the real one, or less."]}, "run_times": {"this_property": ["HSE06 single point with band energies, 2 runs (12 atoms, 32 k-points): 1.7 min (bands at 2 k-points) and 2.0 min (bands at 4 k-points) on 32 vCPUs (Intel Xeon).", "r²SCAN single point with independent-particle optics, 2 runs (12 atoms, 90 k-points): 22 s (1 k-point for the optics, 57 empty bands) and 18 min (119 empty bands) on 4 vCPUs (AMD EPYC).", "Together these used 3.2 vCPU-hours."]}}